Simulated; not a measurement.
{"formula": "CsPbSeF", "space_group": "R-3m", "property": "spin–orbit splittings at the band edges", "method": {"name": "r²SCAN with spin–orbit coupling", "program": "dft", "known_error": "In our tests on 11 semiconductors with no atom heavier than tellurium, r²SCAN's split-off energies were typically 5% under the measured ones (in Carrier and Wei, arXiv:cond-mat/0403409), while its gaps are usually too narrow, and its spin splittings have had only one test against measurement (Sakano et al., arXiv:1205.3005)."}, "notes": ["The bands, and so the gap, were made self-consistent with spin–orbit coupling, with no atom moved.", "The crystal has an inversion, which with time reversal keeps every level twofold, so no band's spins are split.", "Coordinates of k are in the reciprocal axes of the conventional cell.", "The remaining notes are on the crystal's structure and ground state.", "Without spin–orbit coupling, the gap in r²SCAN+rVV10 of a compound of Pb, Bi or Po can be far wider than the real one, as it is in PbTe and Bi₂Te₃.", "With spin–orbit coupling a gap in r²SCAN+rVV10 is usually too narrow, so it needn't be nearer the real one than the gap without."], "values": {"r²SCAN_gap_without_the_coupling_eV": 1.91, "r²SCAN_gap_with_the_coupling_eV": 1.32, "valence_top_at": "near k = (0.31, 0.35, 1)", "conduction_bottom_at": "zone-boundary point k = (0, 0, 1.5)", "valence_spin_splitting_meV": 0, "valence_spin_splitting_coefficient_α_eV_Å": 0, "conduction_spin_splitting_meV": 0, "conduction_spin_splitting_coefficient_α_eV_Å": 0}, "structure": {"cell": {"a": 5.142, "c": 32.846}, "sites": [["Cs", "6c", 0, 0, 0.124], ["Pb", "6c", 0, 0, 0.2892], ["Se", "6c", 0, 0, 0.3829], ["F", "6c", 0, 0, 0.2128]], "relaxed_in": "r²SCAN+rVV10", "starting_structure": "a calculated one from the Alexandria database"}, "ground_state": {"method": "r²SCAN+rVV10", "program": "dft", "energy_above_hull_meV_per_atom": 90, "magnetic_order": "none"}, "notes_on_the_results": {"notes": ["Without the coupling, neither edge is a threefold level that lies clear of the other bands, so no split-off energy is given."]}, "run_times": {"this_property": ["r²SCAN single point, 2 runs (8 atoms): 9 s (49 k-points) and 11 s (200 k-points) on 4 vCPUs (Intel Xeon).", "r²SCAN single point with band energies, 2 runs (8 atoms, 49 k-points): 25 s (bands at 37 k-points) and 32 s (bands at 45 k-points) on 4 vCPUs (Intel Xeon).", "r²SCAN+SOC single point with band energies (8 atoms, 49 k-points, with a search for the band edges over many further k-points): 20 s on 16 vCPUs (Intel Xeon).", "Together these used 10 vCPU-minutes."]}}